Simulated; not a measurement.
{"formula": "OsP4", "space_group": "P2_1/c", "property": "band gap under pressure", "method": {"name": "r²SCAN, from cells of slightly less and more volume with the shape and atoms relaxed, at 0 K", "program": "dft", "known_error": "In our tests of r²SCAN on nine mostly stiff crystals without moments, the gap's dE/d ln V was on average 1.0 eV from the measured one and its dE/dP 7 meV per GPa, though a soft crystal's error per GPa can be many times that."}, "notes": ["The slopes leave out spin–orbit coupling, which can change them."], "caution": "Some of these results are doubtful; see the notes after them.", "values": {"gap_slope_with_pressure_meV_per_GPa": 0.2, "gap_slope_with_log_volume_eV": -0.04, "least_direct_gap_slope_with_log_volume_eV": -1.68, "hydrostatic_bulk_modulus_GPa": 177}, "structure": {"cell": {"a": 4.708, "b": 4.694, "c": 7.122, "beta": 99.64}, "sites": [["Os", "2a", 0, 0, 0], ["P", "4e", 0.2162, 0.19, 0.7486], ["P", "4e", 0.378, 0.6516, 0.0891]], "relaxed_in": "r²SCAN", "starting_structure": "a calculated one from the Materials Project"}, "ground_state": {"method": "r²SCAN", "program": "dft", "energy_above_hull_meV_per_atom": 17, "band_gap_eV": 0.83, "band_gap_with_spin_orbit_eV": 0.82, "magnetic_order": "none"}, "notes_on_the_results": {"notes": ["With 2% less and more volume (steps of 0.02 in ln V), and the shape and atoms relaxed, the pressure changes by +3.70 and −3.37 GPa, which is a bulk modulus of 177 GPa. Each 1% of volume changes a by 0.36%, b by 0.35% and c by 0.30%, and the angles too.", "The r²SCAN gap changes by 0 meV when squeezed and by −1 meV when stretched, so dE/d ln V is −0.04 eV and dE/dP is 0.2 meV per GPa.", "The least direct gap changes by +34 meV when squeezed and by −33 meV when stretched, so its dE/d ln V is −1.68 eV and its dE/dP is 9.5 meV per GPa.", "A slope of under 1 eV in the volume is within the method's error, so even its sign is unsure.", "The remaining notes are on the crystal's structure and ground state.", "The crystal lies 17 meV per atom above another structure of this formula, one from the Materials Project in space group P-1.", "At its size, the gap in r²SCAN is typically 20 to 40% too narrow, by our tests, and can be under half the real one."]}, "run_times": {"this_property": ["r²SCAN relaxation in a fixed cell, 7 runs (10 atoms, 224 k-points): from 6 s (1 step) to 12 s (4 steps) on 16 vCPUs (AMD EPYC), summing to 64 s.", "r²SCAN single point with band energies, 3 runs (10 atoms, bands at 75 k-points): from 14 s (168 k-points) to 14 s (160 k-points) on 4 vCPUs (AMD EPYC), summing to 42 s.", "Together these used 20 vCPU-minutes."]}}